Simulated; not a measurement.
{"formula": "Y3AlN", "space_group": "Pm-3m", "property": "surface energy and work function", "of": {"face": "(1 1 1)", "terminations": ["N, with Y3Al at 1.38 Å beneath it as cut", "Y3Al, with N at 1.38 Å beneath it as cut"]}, "method": {"name": "r²SCAN on a slab", "program": "dft", "known_error": "In our r²SCAN tests, work functions were 0.2 eV too low on average and up to 0.7 (37 faces of 16 crystals), and five elements' mean surface energies within 21% of measurement; compounds' are untested."}, "notes": ["The surface stress is rough: in our test on one face of a metal, it went from 0.8 to 1.9 N/m with the mesh and the thickness.", "The cut breaks 15.2 Y–Al (3.37 Å), 15.2 Y–Y (3.37 Å) and 7.6 Y–N (2.38 Å) bonds per nm², for the two new faces together.", "The slab's two sides differ, so its energy and stress are their means, and any pair of numbers is in the order of the terminations.", "The slab is bare and stoichiometric. A learned potential (PET-OMat) chose its cut and starting positions, from which r²SCAN relaxed it, with its middle held. A reconstruction may have been missed, and no other thickness was tried."], "values": {"mean_surface_energy_J_per_m2": 1.59, "work_function_eV": [4.2, 3.61], "mean_tensile_surface_stress_averaged_over_directions_N_per_m": 0.2, "outer_atoms_move_out_from_slab_middle_A": [{"N": -0.41}, {"Y": 0.08, "Al": -0.15}]}, "structure": {"cell": {"a": 4.769}, "sites": [["Y", "3c", 0, 0.5, 0.5], ["Al", "1a", 0, 0, 0], ["N", "1b", 0.5, 0.5, 0.5]], "relaxed_in": "r²SCAN", "starting_structure": "a calculated one, made by putting other elements into a structure from the Materials Project or the Crystallography Open Database and relaxing it with the learned potential PET-OMat", "slab": {"atoms": 30, "thickness_A": 16.5, "surface_cell": {"a": 6.74, "b": 6.74, "gamma": 60.0}}}, "ground_state": {"method": "r²SCAN", "program": "dft", "energy_above_hull_meV_per_atom": 0, "magnetic_order": "none"}, "notes_on_the_results": {"notes": ["Another cut of this face gives 1.56 J/m²."]}, "run_times": {"this_property": ["The learned potential PET-OMat, first guess at the structure, which DFT may not use (5 atoms): 8 s on 4 vCPUs (Intel Xeon).", "The learned potential PET-OMat, screening and relaxations of candidate slabs, 3 runs (at most 112 atoms): from 33 s (1 face) to 1.9 min (7 faces) on 16 vCPUs (AMD EPYC), summing to 3.1 min.", "r²SCAN relaxation in a fixed cell, 2 runs (cell with vacuum): 1.7 min (25 atoms, 48 k-points, 5 steps) and 1.8 min (15 atoms, 64 k-points, 4 steps) on 4 vCPUs.", "r²SCAN relaxation in a fixed cell, 2 runs (cell with vacuum, 5 steps): 19 s (30 atoms, 36 k-points) and 2.3 min (60 atoms, 24 k-points) on 16 vCPUs.", "r²SCAN single point, 5 runs: from 9 s (5 atoms, 2,016 k-points) to 3.8 min (25 atoms, 108 k-points, cell with vacuum) on 4 vCPUs, summing to 6.5 min.", "r²SCAN single point, 3 runs: from 16 s (30 atoms, 81 k-points, cell with vacuum) to 50 s (10 atoms, 1,080 k-points) on 16 vCPUs, summing to 1.7 min.", "Together these used 2.7 vCPU-hours.", "These runs were for 4 cuts of its faces together."]}}